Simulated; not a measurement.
{"formula": "MgZrN2", "space_group": "I4_1/amd", "property": "shifts of the vibrations at Γ with pressure", "method": {"name": "harmonic modes at Γ, from force constants by perturbation theory in r²SCAN, in cells with 2% less and more volume, with the shape and atoms relaxed", "program": "The DFT code, with our own scripts for the modes and their slopes", "known_error": "In our tests on 14 insulators without moments, half of 62 measured slopes, all under 10 cm⁻¹ per GPa, were met within 0.4, and nine in ten within 1.1."}, "notes": ["A Grüneisen parameter is −d ln ν/d ln V, and a slope is that times the frequency over the bulk modulus, both at zero pressure and 0 K.", "Polar modes are taken at their transverse frequencies.", "In our tests, two codes' Grüneisen parameters differed by up to 0.15 for lines above 170 cm⁻¹, and mostly by up to 0.4 for those from 90 to 150, and none under 90 was compared."], "structure": {"origin_choice": 2, "cell": {"a": 4.457, "c": 9.209}, "sites": [["Mg", "4a", 0, 0.75, 0.125], ["Zr", "4b", 0, 0.25, 0.375], ["N", "8e", 0, 0.25, 0.1347]], "relaxed_in": "r²SCAN", "starting_structure": "a calculated one from the Materials Project"}, "values": {"highest_mode_slope_cm-1_per_GPa": 2.7, "highest_mode_gruneisen_parameter": 0.95, "least_gruneisen_parameter_of_modes_from_50_cm-1": 0.95, "modes": [{"frequency_cm-1": 175, "symmetry": "Eg", "allowed_in": "Raman", "gruneisen_parameter": 2.9, "slope_cm-1_per_GPa": 2.6, "kinetic_energy_and_motion": "Zr 98%"}, {"frequency_cm-1": 205, "symmetry": "A2u", "allowed_in": "infrared", "gruneisen_parameter": 5.62, "slope_cm-1_per_GPa": 6.0, "kinetic_energy_and_motion": "Mg 79%; stretches Mg–N"}, {"frequency_cm-1": 222, "symmetry": "Eu", "allowed_in": "infrared", "gruneisen_parameter": 2.7, "slope_cm-1_per_GPa": 3.1, "kinetic_energy_and_motion": "N 48%, Zr 35%, Mg 17%; stretches Zr–N"}, {"frequency_cm-1": 236, "symmetry": "B1g", "allowed_in": "Raman", "gruneisen_parameter": 3.8, "slope_cm-1_per_GPa": 4.6, "kinetic_energy_and_motion": "Mg 89%; stretches Mg–N"}, {"frequency_cm-1": 290, "symmetry": "B1g", "allowed_in": "Raman", "gruneisen_parameter": 2.25, "slope_cm-1_per_GPa": 3.4, "kinetic_energy_and_motion": "Zr 92%"}, {"frequency_cm-1": 320, "symmetry": "Eg", "allowed_in": "Raman", "gruneisen_parameter": 1.18, "slope_cm-1_per_GPa": 1.9, "kinetic_energy_and_motion": "Mg 88%"}, {"frequency_cm-1": 324, "symmetry": "A2u", "allowed_in": "infrared", "gruneisen_parameter": 2.27, "slope_cm-1_per_GPa": 3.8, "kinetic_energy_and_motion": "N 66%, Zr 30%; stretches Zr–N"}, {"frequency_cm-1": 359, "symmetry": "Eu", "allowed_in": "infrared", "gruneisen_parameter": 1.77, "slope_cm-1_per_GPa": 3.3, "kinetic_energy_and_motion": "Mg 66%, N 33%; stretches Mg–N"}, {"frequency_cm-1": 392, "symmetry": "Eg", "allowed_in": "Raman", "gruneisen_parameter": 1.58, "slope_cm-1_per_GPa": 3.2, "kinetic_energy_and_motion": "N 89%; stretches Mg–N"}, {"frequency_cm-1": 512, "symmetry": "Eu", "allowed_in": "infrared", "gruneisen_parameter": 1.14, "slope_cm-1_per_GPa": 3.0, "kinetic_energy_and_motion": "N 100%; stretches Zr–N and Mg–N"}, {"frequency_cm-1": 519, "symmetry": "B2u", "allowed_in": "neither Raman nor infrared", "gruneisen_parameter": 1.34, "slope_cm-1_per_GPa": 3.6, "kinetic_energy_and_motion": "N 100%; stretches Zr–N and Mg–N"}, {"frequency_cm-1": 520, "symmetry": "Eg", "allowed_in": "Raman", "gruneisen_parameter": 1.01, "slope_cm-1_per_GPa": 2.7, "kinetic_energy_and_motion": "N 99%; stretches Zr–N"}, {"frequency_cm-1": 534, "symmetry": "A1g", "allowed_in": "Raman", "gruneisen_parameter": 1.5, "slope_cm-1_per_GPa": 4.2, "kinetic_energy_and_motion": "N 100%; stretches Zr–N and Mg–N"}, {"frequency_cm-1": 557, "symmetry": "B1g", "allowed_in": "Raman", "gruneisen_parameter": 0.95, "slope_cm-1_per_GPa": 2.7, "kinetic_energy_and_motion": "N 94%; stretches Zr–N"}], "bulk_modulus_GPa": 193, "percent_change_of_axes_for_1_percent_of_volume": {"a": 0.24, "c": 0.52}}, "ground_state": {"method": "r²SCAN", "program": "dft", "energy_above_hull_meV_per_atom": 0, "magnetic_order": "none"}, "notes_on_the_results": {"notes": ["A separate calculation of its harmonic spectrum, by frozen waves, found no imaginary mode at its own wavevectors.", "The remaining notes are on the crystal's structure and ground state.", "At its size, the gap in r²SCAN is typically 20 to 40% too narrow, by our tests, and can be under half the real one."]}, "run_times": {"this_property": ["r²SCAN relaxation in a fixed cell, 5 runs (8 atoms, 400 k-points): from 8 s (2 steps) to 12 s (3 steps) on 4 vCPUs (AMD EPYC), summing to 48 s.", "r²SCAN DFPT Γ-point phonons with their ground state, 3 runs (8 atoms, 245 k-points): 13 to 14 s each on 16 vCPUs (AMD EPYC), summing to 40 s.", "Together these used 14 vCPU-minutes."]}}